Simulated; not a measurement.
{"title": "SiH₂* → SiH* + H*, bridging the two atoms of one dimer (Ge and Ge) on Si(001)-2×1, with its top layer of Ge", "sort": "decomposition of an adsorbed fragment", "process": "epitaxy on Si from the vapour, or its doping, pretreatment or contamination", "equation": "SiH₂* → SiH* + H*", "surface": "Si(001)-2×1, with its top layer of Ge: rows of dimers, eight to a cell. It is clean but for the reacting site. The site is the two atoms of one dimer (Ge and Ge), which the group bridges. In the equation, * marks a group on the surface.", "series": [{"series": "decomposition of an adsorbed fragment, as the top layers change (reaction: SiH₂* → SiH* + H*; crystal: Si; face: (001)-2×1; cover of the other sites: none; site: the two atoms of one dimer, bridged)", "what_changes": "the top layers", "here": "with its top layer of Ge, bridging the two atoms of one dimer (Ge and Ge)"}, {"series": "decomposition of an adsorbed fragment, as the reaction changes (crystal: Si; face: (001)-2×1; cover of the other sites: none; top layers: with its top layer of Ge; bridging the two atoms of one dimer (Ge and Ge))", "what_changes": "the reaction", "here": "SiH₂* → SiH* + H*"}, {"series": "decomposition of an adsorbed fragment, as the site changes (reaction: SiH₂* → SiH* + H*; crystal: Si; face: (001)-2×1; cover of the other sites: none; top layers: with its top layer of Ge)", "what_changes": "the site", "here": "bridging the two atoms of one dimer (Ge and Ge)"}], "method": {"slab": "The slab has 7 atomic layers, and was built at the bulk's r²SCAN+rVV10 lattice constants. Its lowest two layers are held, as is the underside's ending of H. The top's reconstruction and cover were chosen, and weren't tested against others. For this record DFT relaxed all but the 64 held atoms of the slab's 147 (Ge₁₆Si₉₇H₃₄), in a periodic cell of 15.37 by 15.37 Å at 90° (2.36 nm²) that is 25 Å high.", "dft": "Plane-wave PAW DFT in our DFT code, with a cutoff of 510 eV (around which the plane waves fade out), the single k-point (0.25, 0.25), Gaussian smearing of 0.02 eV and a dipole correction. Structures were converged on r²SCAN+rVV10's own forces, to 0.03 eV/Å unless a doubt says otherwise, by our optimiser, in which a learned potential only chooses the next point. Each energy is then a single point with a search for lower electronic states, magnetic ones included. The values in HSE06-D3(BJ), rev-vdW-DF2 and RPBE are such single points on r²SCAN+rVV10's structures, and not those methods' own minima or saddles. RPBE has no dispersion term, so can put a state that dispersion binds, as it does a large adsorbed molecule, far too high.", "search": "Paths were searched with the potential PET-MAD (PET-MAD-S 1.6, learned from r²SCAN without spin), with D3(BJ) added. From 4 choices of reacting atoms it relaxed 98 poses with the bonds half made, tried to climb from 4 of them to saddles, and drove the bonds from 10 other starts, and found 12 paths, repeats included. One of the lowest paths was then tried in DFT. Each saddle has a negative curvature in DFT, and was followed down on both sides. A lower path, or another reaction altogether, may exist.", "zero_point_terms": "They are harmonic, from the vibrations of 9 atoms at and around the reacting bonds, with all the others held. Each is for r²SCAN+rVV10's own states, and needn't suit a method whose value is between others.", "warnings": "The optimiser's points go through the program's interface for dynamics, which can warn of a trajectory's energy whenever the search jumps to an unrelated structure. A real change of electronic state at a given structure shows against its single point, and is then listed as a doubt."}, "known_errors": ["This sort of step missed our check against measurements. Against a barrier that we estimated from the measured lifetime of SiH₃ on Si(001) and an assumed prefactor, with zero-point terms added and the lowest of our mechanisms, r²SCAN+rVV10 was 0.34 eV too low (36% of its size). On the same structures the error was 0.34 eV (37%) in HSE06-D3(BJ), 0.53 eV (56%) in rev-vdW-DF2, 0.40 eV (43%) in RPBE.", "In 94 random steps of this kind, a second search with two to four times the tries found a path more than 0.1 eV lower, or one with no barrier, in 6, where barriers averaged 1.0 eV. Six slower ones hadn't ended, and neither search can find a mechanism that wasn't among its routes.", "On our structures, mostly of non-metals, VASP's single points repeated 133 of r²SCAN+rVV10's barriers to 0.008 eV on average (1% of their mean size), and 159 reaction energies to 0.012 eV (1%). A finer k-mesh moved such values by under 0.01 eV on average (under 1%), and by 0.17 eV at most.", "Energies are electronic ones, extrapolated to no smearing, with no zero-point, thermal or entropy terms and no spin–orbit coupling. They hold for this slab and coverage, and the slab's size wasn't varied for this case."], "doubts": ["Some of these results are doubtful; see the notes after them."], "reacting_bonds": {"site_and_mechanism": "the group's H moves to a surface Ge atom that is two bonds from its site", "bonds_to_form": ["H147–Ge8"], "bonds_to_break": ["Si145–H147"]}, "outcome": "One saddle was found on the path.", "values": [{"quantity": "barrier", "definition": "The energy of the saddle less that of the surface before the step.", "eV": {"r²SCAN+rVV10": 1.31, "HSE06-D3(BJ)": 1.42, "rev-vdW-DF2": 1.27, "RPBE": 1.3}, "agreement": "The slab's 3 methods with dispersion span 0.15 eV, or 11% of r²SCAN+rVV10's value.", "zero_point_term_to_add_eV": {"r²SCAN+rVV10": -0.1}}, {"quantity": "reverse barrier", "definition": "The energy of the saddle less that of the path's end.", "eV": {"r²SCAN+rVV10": 0.82, "HSE06-D3(BJ)": 0.84, "rev-vdW-DF2": 0.62, "RPBE": 0.63}, "agreement": "The slab's 3 methods with dispersion span 0.22 eV, or 27% of r²SCAN+rVV10's value.", "zero_point_term_to_add_eV": {"r²SCAN+rVV10": -0.07}}, {"quantity": "reaction energy", "definition": "The energy of the path's end less that of the surface before the step. It's negative where the step releases energy. The product is the minimum in which this path ends, and may not be the lowest.", "eV": {"r²SCAN+rVV10": 0.49, "HSE06-D3(BJ)": 0.58, "rev-vdW-DF2": 0.65, "RPBE": 0.67}, "agreement": "The slab's 3 methods with dispersion agree on the sign, and span 0.16 eV, or 33% of r²SCAN+rVV10's value. RPBE, without dispersion, has the same sign as r²SCAN+rVV10.", "zero_point_term_to_add_eV": {"r²SCAN+rVV10": -0.03}}], "rate_constants": {"about": "log₁₀ of rates in s⁻¹ over one saddle at one site, by harmonic transition-state theory. Each takes its method's energies, and r²SCAN+rVV10's quantum vibrations of the atoms that the zero-point terms cover, with those under 50 cm⁻¹ raised to that. The spread is that of the methods with dispersion. It isn't the whole error, since tunnelling, other paths, anharmonic motion and the other atoms' entropy are left out. None is given where a barrier is too low for the theory, or from a molecule that the method binds by under 3kT. They haven't been checked against measurements, and aren't rates of growth or etching.", "tables": [{"of": "From the surface before the step over the saddle.", "rates": [{"celsius": 400, "log10_per_second": {"r²SCAN+rVV10": 3.5, "HSE06-D3(BJ)": 2.7, "rev-vdW-DF2": 3.8, "RPBE": 3.6}, "spread_in_decades": 1.1}, {"celsius": 600, "log10_per_second": {"r²SCAN+rVV10": 5.7, "HSE06-D3(BJ)": 5.0, "rev-vdW-DF2": 5.9, "RPBE": 5.7}, "spread_in_decades": 0.9}, {"celsius": 800, "log10_per_second": {"r²SCAN+rVV10": 7.0, "HSE06-D3(BJ)": 6.5, "rev-vdW-DF2": 7.2, "RPBE": 7.1}, "spread_in_decades": 0.7}, {"celsius": 1000, "log10_per_second": {"r²SCAN+rVV10": 7.9, "HSE06-D3(BJ)": 7.5, "rev-vdW-DF2": 8.1, "RPBE": 8.0}, "spread_in_decades": 0.6}]}, {"of": "Backwards from the path's end over the saddle.", "rates": [{"celsius": 400, "log10_per_second": {"r²SCAN+rVV10": 7.3, "HSE06-D3(BJ)": 7.2, "rev-vdW-DF2": 8.8, "RPBE": 8.7}, "spread_in_decades": 1.6}, {"celsius": 600, "log10_per_second": {"r²SCAN+rVV10": 8.7, "HSE06-D3(BJ)": 8.6, "rev-vdW-DF2": 9.8, "RPBE": 9.8}, "spread_in_decades": 1.2}, {"celsius": 800, "log10_per_second": {"r²SCAN+rVV10": 9.5, "HSE06-D3(BJ)": 9.4, "rev-vdW-DF2": 10.5, "RPBE": 10.4}, "spread_in_decades": 1.1}, {"celsius": 1000, "log10_per_second": {"r²SCAN+rVV10": 10.1, "HSE06-D3(BJ)": 10.0, "rev-vdW-DF2": 10.9, "RPBE": 10.8}, "spread_in_decades": 0.9}]}]}, "notes": ["A separate search over sites and conformers found no product of this equation alone that lies more than 0.05 eV below this path's."], "states": {"about": "All of these are r²SCAN+rVV10's, unless a key names another method. An atom's number is its place in the cell, and a bonded neighbour is any atom within about 1.3 times the sum of the covalent radii, which at a saddle can be a mere contact. Energies count from the surface before the step, with any arriving gas far away. An imaginary wavenumber is from DFT's curvature along a direction that the optimiser's model gave, so its size is a lower limit. Stiff vibrations are the harmonic ones above 1300 cm⁻¹, of the atoms around the reacting bonds alone. Bader's charges are left out where their basins were doubtful, and on a slab with covalent bonds between like atoms, where their signs can mislead. Löwdin's are on another scale, and are too positive by the electrons that their orbitals miss, as their mean shows. Atoms' moments are Hirshfeld's. A slab's gap and edges are those of the whole thin slab at its k-points, surface states and underside included, so they aren't the material's own. Those points omit Γ, so they can overstate even the slab's gap, and serve only to compare states. The dipole is the whole cell's, and is positive where its positive end is on top.", "in_order": [{"state": "the surface before the step", "is": "a minimum", "energy_eV": 0.0, "lengths_Å": {"H147–Ge8": 3.69, "Si145–H147": 1.48}, "stiff_vibrations_per_cm": [2206, 2232], "bonded_neighbours_Å": {"Ge8": "Si24 2.45, Si20 2.45, Ge7 2.51", "Si145": "H146 1.48, H147 1.48, Ge12 2.31, Ge11 2.38", "H147": "Si145 1.48"}, "loewdin_charges_e": {"Ge8": -0.16, "Si145": 0.41, "H147": -0.04, "mean of all atoms": 0.04}, "gap_eV": {"r²SCAN+rVV10": 0.71, "HSE06-D3(BJ)": 1.03}, "band_edges_from_the_vacuum_eV": {"r²SCAN+rVV10": {"highest_filled": -5.06, "lowest_empty": -4.35}, "HSE06-D3(BJ)": {"highest_filled": -5.14, "lowest_empty": -4.11}}, "dipole_e_Å": 0.05}, {"state": "the path's start", "is": "a minimum", "energy_eV": 0.0, "lengths_Å": {"H147–Ge8": 3.65, "Si145–H147": 1.48}}, {"state": "the saddle", "is": "a saddle", "energy_eV": 1.31, "lengths_Å": {"H147–Ge8": 1.69, "Si145–H147": 2.1}, "angles_deg": {"Si145–H147–Ge8": 132}, "imaginary_wavenumber_per_cm": 739, "stiff_vibrations_per_cm": [2086], "bonded_neighbours_Å": {"Ge8": "H147 1.69, Si24 2.40, Si20 2.44, Ge7 2.48", "Si145": "H146 1.51, Ge12 2.33, Ge11 2.45", "H147": "Ge8 1.69"}, "loewdin_charges_e": {"Ge8": -0.03, "Si145": 0.14, "H147": 0.02, "mean of all atoms": 0.04}, "gap_eV": {"r²SCAN+rVV10": 0.53, "HSE06-D3(BJ)": 0.82}, "dipole_e_Å": -0.05}, {"state": "the path's end", "is": "a minimum", "energy_eV": 0.49, "lengths_Å": {"H147–Ge8": 1.53, "Si145–H147": 4.29}, "stiff_vibrations_per_cm": [2017, 2076], "bonded_neighbours_Å": {"Ge8": "H147 1.53, Si24 2.38, Si20 2.38, Ge7 2.50", "Si145": "H146 1.52, Ge12 2.38, Ge11 2.38", "H147": "Ge8 1.53"}, "loewdin_charges_e": {"Ge8": 0.07, "Si145": 0.08, "H147": -0.01, "mean of all atoms": 0.04}, "moments_muB": {"cell": 0.0, "Ge7": -0.51, "Si145": 0.21, "Ge11": 0.19, "Ge12": 0.19}, "gap_eV": {"r²SCAN+rVV10": 0.57, "HSE06-D3(BJ)": 0.86}, "dipole_e_Å": -0.13}]}, "structures": {"about": "Positions in Å of the reacting groups and the atoms that hold them, with the vacuum along +z. The slab is periodic in its plane, so two bonded atoms may be printed a cell apart. The minima and saddles are r²SCAN+rVV10's.", "the path's start": "Ge7 8.69 3.80 14.66; Ge8 11.07 3.84 15.43; Ge11 7.96 7.68 15.18; Ge12 11.14 7.69 14.97; Si20 11.47 2.06 13.79; Si24 11.43 5.64 13.80; Si145 9.71 7.68 16.79; H146 9.66 8.90 17.62; H147 9.68 6.43 17.59", "the saddle": "Ge7 8.48 3.82 14.59; Ge8 10.89 3.97 15.17; Ge11 8.14 7.57 15.28; Ge12 11.03 7.70 15.01; Si20 11.51 2.01 13.85; Si24 11.42 5.77 13.68; Si145 9.88 6.83 16.84; H146 9.88 7.88 17.91; H147 10.67 4.90 16.55", "the path's end": "Ge7 8.35 3.81 15.01; Ge8 10.84 3.84 15.04; Ge11 8.23 7.67 15.05; Ge12 11.00 7.71 15.02; Si20 11.46 1.94 13.74; Si24 11.45 5.75 13.76; Si145 9.64 7.68 16.97; H146 9.63 9.19 17.09; H147 11.43 3.81 16.46"}, "notes_on_the_results": {"doubts": ["A lower electronic state turned up at the path's end, and was relaxed there. The path itself was followed in a higher one."]}, "run_times": ["relaxations with the learned potential PET-MAD and D3(BJ) (147 atoms): 40 s on 8 vCPUs (AMD EPYC).", "r²SCAN+rVV10 relaxation in our DFT code, with the learned potential PET-MAD choosing the steps, 12 runs (147 to 149 atoms): 52 to 654 s each on 16 vCPUs (AMD EPYC, Intel Xeon).", "r²SCAN+rVV10 single point in our DFT code, with a search for lower electronic states, 11 runs (147 atoms): 147 to 594 s each on 16 vCPUs (AMD EPYC, Intel Xeon).", "search for the step's paths with the learned potential PET-MAD and D3(BJ) (147 atoms): 570 s on 16 vCPUs (AMD EPYC).", "r²SCAN+rVV10 search for saddles and their ends in our DFT code, with the learned potential PET-MAD choosing the steps (147 atoms): 429 s on 16 vCPUs (AMD EPYC).", "rev-vdW-DF2 single point in our DFT code, with a search for lower electronic states (147 atoms): 79 s on 16 vCPUs (AMD EPYC).", "RPBE single point in our DFT code, with a search for lower electronic states (147 atoms): 54 s on 16 vCPUs (AMD EPYC).", "HSE06-D3(BJ) single point in our DFT code, with a search for lower electronic states (147 atoms): 25 s on one H200.", "rev-vdW-DF2 single points on 2 structures in our DFT code, with a search for lower electronic states (147 atoms): 169 s on 16 vCPUs (AMD EPYC).", "RPBE single points on 2 structures in our DFT code, with a search for lower electronic states (147 atoms): 171 s on 16 vCPUs (AMD EPYC).", "HSE06-D3(BJ) single points on 2 structures in our DFT code, with a search for lower electronic states (147 atoms): 48 s on one H200.", "r²SCAN+rVV10 force constants by finite differences in our DFT code, 3 runs (147 atoms): 553 to 2,338 s each on 16 vCPUs (AMD EPYC).", "search for the lowest product with the learned potential PET-MAD and D3(BJ) (147 atoms): 372 s on 16 vCPUs (AMD EPYC)."]}